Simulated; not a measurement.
{"material": "amorphous Mg₀.₇Lu₀.₃O₁.₁₅ on GaN", "family": "amorphous insulators on GaN and silicon carbide", "design": {"channel": "GaN", "host": "Mg", "guest": "Lu", "share": 0.3, "nitrogen": 0}, "what": "one cell of amorphous Mg₀.₇Lu₀.₃O₁.₁₅", "formula": "Lu16Mg38O62", "method": "Quenched from the melt with the learned potential PET-MAD, which also gave the vibrations, and relaxed with its cell in r²SCAN (our DFT code). The gap with vibrations is from one snapshot, so its difference from the gap at rest is noisy. A gap is at Γ. It passes over one filled level for every 20 anions, and up to as many empty ones that are spread over fewer than ten atoms. The optical permittivity is from r²SCAN in VASP.", "check_against_measurements": {"summary": "Barriers for holes were compared with 18 photoemission values from three groups, mostly of simple oxides on GaN. A change of insulator within one group's values was 0.63 eV off, against 1.03 eV for predicting no change, but among the metal oxides alone it was hardly better than predicting no change. Barriers for electrons failed the same check (1.6 eV off, no better than no change), and oxynitrides, the interface's own dipole and the other properties are unchecked.", "properties": {"barrier for holes": {"bar": "missed, with an error in a change of 0.63 eV, where 0.5 was allowed and predicting no change gives 1.03", "least_change_taken_as_resolved": "0.65 eV"}}, "failed": {"barrier for electrons": "an error in a change of 1.63 eV, against a bar of 0.50 and 1.60 for predicting no change"}}, "known_limit": "Against 12 measured cases on GaN and SiC, ten of this method's conduction edges were within about 0.8 eV, as often high as low. MgO's was about 3 eV too low, and that of an oxide of Al and Ti 1.5 eV too high. So a change in the barrier for electrons between insulators was no better than predicting none.", "caveats": ["By our own rule, a cell is partly crystallised if its cations' strongest Bragg peak is over half a perfect crystal's. Glassy ones have 0.15 to 0.4 of it, and some lie between.", "The hybrid's gaps of these glasses can miss those of real films by about 2 eV either way. Silica's is 9.9 eV against a measured 8.9 (Afanas'ev and Stesmans, 2000), and MgO's barriers on GaN are 2.3 eV for holes and 0.1 for electrons, against a measured 1.2 and 2.8 (Supardan and colleagues, 2019)."], "quench_ps": 14.7, "partly_crystallised": false, "density_g_cm3": 5.424, "optical_permittivity_zz": 3.194, "gap_ev": {"r2scan": 3.656, "hse06": 4.685, "dielectric_dependent_pbe0": 6.007, "dielectric_dependent_pbe0_with_vibrations": 5.641}, "cations": {"Lu": {"anions_around": 5.812, "median_bond_angstrom": 2.219}, "Mg": {"anions_around": 4.632, "median_bond_angstrom": 2.027}}, "largest_force_left_ev_angstrom": 0.029, "structure_from_learned_potential": {"lattice_angstrom": [[11.29, 0.0, 0.0], [0.0, 11.29, 0.0], [0.0, 0.0, 11.29]], "sites_fractional": [["O", 0.2138, 0.5079, 0.9925], ["O", 0.257, 0.1924, 0.7458], ["O", 0.5848, 0.878, 0.0326], ["O", 0.3038, 0.3747, 0.5392], ["O", 0.6781, 0.6056, 0.2478], ["O", 0.4174, 0.687, 0.1539], ["Mg", 0.2131, 0.3535, 0.6921], ["Mg", 0.6212, 0.5986, 0.8334], ["Mg", 0.7197, 0.1142, 0.2068], ["Mg", 0.4433, 0.9746, 0.7084], ["O", 0.5408, 0.8131, 0.3256], ["O", 0.7172, 0.7588, 0.8164], ["O", 0.0116, 0.0309, 0.7027], ["O", 0.4973, 0.8518, 0.6044], ["Mg", 0.3278, 0.2032, 0.4967], ["O", 0.9716, 0.5803, 0.6035], ["Mg", 0.5444, 0.9291, 0.1933], ["Mg", 0.1387, 0.6297, 0.5697], ["Mg", 0.248, 0.1621, 0.9176], ["Mg", 0.8211, 0.2326, 0.4448], ["O", 0.8709, 0.8218, 0.6219], ["Mg", 0.6805, 0.1956, 0.6974], ["Mg", 0.5594, 0.3155, 0.0026], ["Lu", 0.7234, 0.7917, 0.3329], ["Mg", 0.294, 0.3766, 0.0959], ["Mg", 0.3247, 0.0623, 0.265], ["Lu", 0.3185, 0.5776, 0.8566], ["O", 0.6495, 0.1709, 0.0479], ["O", 0.9139, 0.7568, 0.3224], ["Lu", 0.7608, 0.8429, 0.9843], ["Lu", 0.8177, 0.1843, 0.9652], ["Mg", 0.0011, 0.9586, 0.887], ["Mg", 0.9129, 0.7094, 0.4984], ["O", 0.2114, 0.7818, 0.2379], ["Mg", 0.0701, 0.4006, 0.9418], ["Mg", 0.887, 0.3224, 0.1961], ["Lu", 0.9477, 0.2056, 0.6809], ["O", 0.7358, 0.2753, 0.289], ["O", 0.2602, 0.4763, 0.2318], ["O", 0.8398, 0.0028, 0.9211], ["Mg", 0.8835, 0.6953, 0.7645], ["O", 0.0565, 0.3482, 0.7614], ["Lu", 0.4403, 0.2372, 0.7508], ["O", 0.5638, 0.0832, 0.2894], ["O", 0.9788, 0.5497, 0.8783], ["Lu", 0.5231, 0.2869, 0.2961], ["Mg", 0.2485, 0.627, 0.1361], ["O", 0.5745, 0.339, 0.6627], ["O", 0.4819, 0.6376, 0.9289], ["Mg", 0.2876, 0.4901, 0.4], ["Mg", 0.8213, 0.4985, 0.952], ["Lu", 0.0751, 0.1641, 0.3841], ["Lu", 0.0395, 0.689, 0.9886], ["O", 0.4196, 0.2165, 0.9428], ["O", 0.171, 0.2713, 0.0196], ["O", 0.4027, 0.916, 0.8657], ["O", 0.1933, 0.0914, 0.505], ["Mg", 0.9393, 0.4705, 0.7326], ["O", 0.0255, 0.7961, 0.8201], ["O", 0.1384, 0.0512, 0.2208], ["Mg", 0.8805, 0.6218, 0.199], ["Mg", 0.0725, 0.1857, 0.1248], ["O", 0.3497, 0.9353, 0.3828], ["O", 0.6485, 0.4657, 0.9669], ["O", 0.8997, 0.1345, 0.142], ["O", 0.3527, 0.2192, 0.328], ["Mg", 0.0878, 0.7077, 0.3257], ["Lu", 0.5212, 0.9801, 0.4542], ["Mg", 0.2373, 0.8643, 0.835], ["O", 0.166, 0.0085, 0.924], ["O", 0.0925, 0.7867, 0.4987], ["O", 0.0577, 0.616, 0.1649], ["O", 0.8386, 0.6688, 0.0354], ["Mg", 0.8466, 0.9832, 0.5369], ["O", 0.8039, 0.3985, 0.4971], ["Lu", 0.9402, 0.9577, 0.2214], ["O", 0.5368, 0.6032, 0.6628], ["Mg", 0.4327, 0.7904, 0.9979], ["O", 0.3814, 0.6407, 0.44], ["O", 0.8103, 0.2597, 0.794], ["Mg", 0.0441, 0.86, 0.6585], ["O", 0.479, 0.3861, 0.138], ["O", 0.2346, 0.9049, 0.6668], ["O", 0.4449, 0.1081, 0.5838], ["Mg", 0.5483, 0.6167, 0.3874], ["O", 0.9002, 0.4757, 0.2901], ["Mg", 0.1791, 0.0653, 0.6743], ["O", 0.2403, 0.7534, 0.9749], ["O", 0.1161, 0.5453, 0.4152], ["Lu", 0.6713, 0.783, 0.6288], ["O", 0.7767, 0.5368, 0.7579], ["Mg", 0.3701, 0.7721, 0.3077], ["O", 0.5672, 0.094, 0.7867], ["O", 0.052, 0.297, 0.2536], ["O", 0.9966, 0.278, 0.5102], ["O", 0.5625, 0.4418, 0.4103], ["O", 0.7011, 0.9102, 0.4814], ["Mg", 0.2199, 0.915, 0.4897], ["Lu", 0.5508, 0.5641, 0.1044], ["Mg", 0.3996, 0.7092, 0.6032], ["Lu", 0.685, 0.4826, 0.6025], ["O", 0.9063, 0.3561, 0.0244], ["Lu", 0.5107, 0.0446, 0.962], ["O", 0.3836, 0.9794, 0.1206], ["O", 0.264, 0.6404, 0.6871], ["Mg", 0.969, 0.4496, 0.4654], ["O", 0.3589, 0.4158, 0.7732], ["O", 0.9229, 0.0545, 0.3915], ["Mg", 0.0867, 0.467, 0.2522], ["Mg", 0.4363, 0.4577, 0.62], ["Lu", 0.2001, 0.9097, 0.0958], ["O", 0.7141, 0.6561, 0.4879], ["O", 0.7904, 0.1383, 0.5836], ["Mg", 0.7345, 0.4564, 0.3443], ["O", 0.0083, 0.8716, 0.0646], ["O", 0.7533, 0.9293, 0.1986]]}, "structure_after_r2scan": {"lattice_angstrom": [[11.374, -0.242, -0.137], [-0.242, 11.132, 0.2], [-0.137, 0.2, 11.41]], "sites_fractional": [["O", 0.2111, 0.5122, 0.9907], ["O", 0.2517, 0.1923, 0.7417], ["O", 0.5819, 0.8791, 0.0343], ["O", 0.306, 0.3697, 0.5404], ["O", 0.6836, 0.6102, 0.2429], ["O", 0.4217, 0.6838, 0.1537], ["Mg", 0.2113, 0.3551, 0.6888], ["Mg", 0.6179, 0.598, 0.831], ["Mg", 0.7239, 0.112, 0.2077], ["Mg", 0.4604, 0.973, 0.7148], ["O", 0.5432, 0.8077, 0.3292], ["O", 0.7138, 0.765, 0.819], ["O", 0.0056, 0.0311, 0.6831], ["O", 0.5039, 0.8517, 0.6114], ["Mg", 0.3368, 0.2027, 0.4942], ["O", 0.9749, 0.5684, 0.5957], ["Mg", 0.5445, 0.9255, 0.1953], ["Mg", 0.1387, 0.625, 0.5652], ["Mg", 0.2426, 0.1722, 0.9145], ["Mg", 0.8185, 0.2279, 0.4447], ["O", 0.8733, 0.8116, 0.6241], ["Mg", 0.6785, 0.2012, 0.6962], ["Mg", 0.5538, 0.3189, 0.9998], ["Lu", 0.726, 0.7946, 0.3375], ["Mg", 0.2896, 0.3809, 0.1006], ["Mg", 0.3229, 0.056, 0.2741], ["Lu", 0.317, 0.5749, 0.8519], ["O", 0.6476, 0.1756, 0.049], ["O", 0.9155, 0.7601, 0.3207], ["Lu", 0.7566, 0.8472, 0.9856], ["Lu", 0.8125, 0.1894, 0.9635], ["Mg", 1.0, 0.9596, 0.8951], ["Mg", 0.9142, 0.7056, 0.5006], ["O", 0.2174, 0.7796, 0.2382], ["Mg", 0.0679, 0.4031, 0.9404], ["Mg", 0.8876, 0.3223, 0.1963], ["Lu", 0.9447, 0.2074, 0.6812], ["O", 0.7393, 0.2738, 0.2871], ["O", 0.2573, 0.4764, 0.2325], ["O", 0.8417, 0.0102, 0.9175], ["Mg", 0.8761, 0.7018, 0.7775], ["O", 0.0578, 0.3524, 0.7626], ["Lu", 0.4367, 0.2343, 0.7486], ["O", 0.5708, 0.0786, 0.2914], ["O", 0.9743, 0.5525, 0.8774], ["Lu", 0.5301, 0.2832, 0.2874], ["Mg", 0.2494, 0.6301, 0.1354], ["O", 0.5691, 0.3431, 0.6627], ["O", 0.4792, 0.6384, 0.9251], ["Mg", 0.2869, 0.4857, 0.3996], ["Mg", 0.8199, 0.5004, 0.9534], ["Lu", 0.0716, 0.1617, 0.3882], ["Lu", 0.0393, 0.6897, 0.9894], ["O", 0.4161, 0.2159, 0.939], ["O", 0.1683, 0.2722, 0.0201], ["O", 0.4011, 0.9189, 0.8667], ["O", 0.2, 0.088, 0.4978], ["Mg", 0.9321, 0.4696, 0.7346], ["O", 0.0221, 0.8023, 0.8258], ["O", 0.1353, 0.0485, 0.2256], ["Mg", 0.8776, 0.6267, 0.1978], ["Mg", 0.0702, 0.1873, 0.1285], ["O", 0.3545, 0.9258, 0.3929], ["O", 0.6476, 0.4703, 0.9651], ["O", 0.8971, 0.1349, 0.1392], ["O", 0.3627, 0.215, 0.3281], ["Mg", 0.0885, 0.7079, 0.3248], ["Lu", 0.5275, 0.9795, 0.4581], ["Mg", 0.2341, 0.8761, 0.8413], ["O", 0.1651, 0.0128, 0.9258], ["O", 0.0921, 0.784, 0.4972], ["O", 0.0556, 0.619, 0.1649], ["O", 0.8372, 0.671, 0.0301], ["Mg", 0.8519, 0.9839, 0.5469], ["O", 0.8022, 0.3929, 0.4997], ["Lu", 0.9402, 0.9553, 0.2213], ["O", 0.542, 0.6046, 0.6592], ["Mg", 0.4283, 0.7882, 0.9969], ["O", 0.3896, 0.6309, 0.4399], ["O", 0.8127, 0.2736, 0.7897], ["Mg", 0.0444, 0.8557, 0.6609], ["O", 0.4761, 0.3876, 0.132], ["O", 0.222, 0.9027, 0.6722], ["O", 0.4511, 0.1062, 0.5863], ["Mg", 0.5494, 0.6112, 0.3766], ["O", 0.9014, 0.4756, 0.2907], ["Mg", 0.1748, 0.0661, 0.6646], ["O", 0.2372, 0.76, 0.9815], ["O", 0.1201, 0.5425, 0.4135], ["Lu", 0.6737, 0.7737, 0.6283], ["O", 0.7739, 0.5478, 0.7507], ["Mg", 0.3725, 0.7669, 0.3112], ["O", 0.5696, 0.1011, 0.7961], ["O", 0.0517, 0.2962, 0.2542], ["O", 0.9975, 0.2738, 0.5105], ["O", 0.5685, 0.4354, 0.3974], ["O", 0.7044, 0.9084, 0.4851], ["Mg", 0.2236, 0.9113, 0.4965], ["Lu", 0.5538, 0.5684, 0.1002], ["Mg", 0.4067, 0.7057, 0.5958], ["Lu", 0.6866, 0.4825, 0.5973], ["O", 0.9047, 0.3583, 0.025], ["Lu", 0.505, 0.048, 0.9684], ["O", 0.3835, 0.9836, 0.1271], ["O", 0.2709, 0.6284, 0.6752], ["Mg", 0.9686, 0.447, 0.4661], ["O", 0.3597, 0.4146, 0.7762], ["O", 0.9161, 0.0525, 0.3906], ["Mg", 0.0851, 0.4691, 0.2541], ["Mg", 0.4325, 0.4632, 0.6238], ["Lu", 0.1994, 0.9134, 0.0991], ["O", 0.716, 0.6519, 0.4843], ["O", 0.7844, 0.1361, 0.588], ["Mg", 0.738, 0.4553, 0.3434], ["O", 0.0057, 0.8739, 0.067], ["O", 0.7529, 0.9279, 0.1951]]}, "run_times": ["r²SCAN and HSE06 on the channel's crystal in our DFT code (4 atoms): 11 s on 16 vCPUs (Intel Xeon).", "melt, quench and vibrations of the glass with PET-MAD, 6 runs (116 atoms): 1,677 to 2,597 s each on 4 vCPUs (AMD EPYC).", "r²SCAN relaxation of the glass in our DFT code, 6 runs (116 atoms): 289 to 1,128 s each on 16 vCPUs (Intel Xeon).", "levels of the glass in our DFT code, once with HSE06 and twice with dielectric-dependent PBE0, 6 runs (116 atoms): 682 to 1,073 s each on 16 vCPUs (Intel Xeon).", "melt and quench of the insulator on the channel with PET-MAD, 10 runs (306 atoms): 702 to 1,964 s each on 16 vCPUs (AMD EPYC, Intel Xeon).", "r²SCAN relaxation of the stack in our DFT code, 10 runs (396 atoms): 523 to 1,174 s each on 16 vCPUs (Intel Xeon)."]}